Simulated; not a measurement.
{"formula": "TiMnCo2Ir2Ga2", "space_group": "P-4m2", "property": "magnetic moments under pressure", "method": {"name": "r²SCAN, from cells of slightly less and more volume with the shape and atoms relaxed, at 0 K", "program": "dft", "known_error": "In our tests of r²SCAN on three strongly magnetic metals, the net moment's fall with pressure was within 12% of the measured one in two of them, but three times too small in YFe₂, and in 29 crystals whose d ln m/d ln V was 1 or more, another meta-GGA found no magnetic order in half, and typically differed by a factor of two in the rest."}, "notes": ["The values leave out spin–orbit coupling.", "The remaining notes are on the crystal's structure and ground state.", "r²SCAN can give a metal moments that are too large, or that the real one lacks, and can choose the wrong order."], "structure": {"cell": {"a": 4.169, "c": 6.062}, "sites": [["Ti", "1a", 0, 0, 0], ["Mn", "1c", 0.5, 0.5, 0.5], ["Co", "2g", 0, 0.5, 0.2542], ["Ir", "2g", 0, 0.5, 0.7493], ["Ga", "1b", 0.5, 0.5, 0], ["Ga", "1d", 0, 0, 0.5]], "relaxed_in": "r²SCAN", "starting_structure": "a calculated one from the Open Quantum Materials Database"}, "values": {"log_moment_slope_with_log_volume": 0.99, "hydrostatic_bulk_modulus_GPa": 205}, "ground_state": {"method": "r²SCAN", "program": "dft", "energy_above_hull_meV_per_atom": 0, "magnetic_order": "ferromagnetic"}, "notes_on_the_results": {"notes": ["With 2% less and more volume (steps of 0.02 in ln V), and the shape and atoms relaxed, in the same magnetic order, the pressure changes by +4.31 and −3.90 GPa, which is a bulk modulus of 205 GPa. Each 1% of volume changes a by 0.33% and c by 0.33%.", "The integral of the spin density's size, which is 0.92 μB per atom, changes by −1.95% when squeezed and by +2.00% when stretched, so d ln m/d ln V is 0.99. The net moment changes by −0.041 and +0.044 μB per formula unit."]}, "run_times": {"this_property": ["r²SCAN relaxation in a fixed cell, 5 runs (8 atoms, 810 k-points, spin-polarised): from 16 s (1 step) to 50 s (3 steps) on 16 vCPUs, summing to 2.2 min."]}}